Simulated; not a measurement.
{"formula": "Na7Al3O8", "space_group": "P-1", "property": "refractive index and optical absorption", "method": {"name": "r²SCAN by independent particles, moved to HSE06's gap, without excitons, local fields, phonons or spin–orbit coupling", "program": "dft", "known_error": "In our tests on 54 crystals with direct gaps over 1.2 eV, it missed the refractive index measured below the gap by 3% on average, while Abbe numbers were about a quarter too high, and absorption near the edge was often only half the measured."}, "notes": ["The remaining notes are on the crystal's structure and ground state.", "The gap in r²SCAN is typically 20 to 30% too narrow, by our tests."], "structure": {"cell": {"a": 5.837, "b": 7.928, "c": 11.265, "alpha": 69.42, "beta": 89.61, "gamma": 70.98}, "sites": [["Na", "2i", 0.0268, 0.209, 0.2285], ["Na", "2i", 0.0507, 0.1925, 0.7387], ["Na", "2i", 0.1264, 0.5879, 0.0564], ["Na", "2i", 0.16, 0.5978, 0.5498], ["Na", "2i", 0.2243, 0.0187, 0.0507], ["Na", "2i", 0.2436, 0.9898, 0.5561], ["Na", "2i", 0.3504, 0.4002, 0.8318], ["Al", "2i", 0.3337, 0.404, 0.3418], ["Al", "2i", 0.4324, 0.8004, 0.3633], ["Al", "2i", 0.4576, 0.8247, 0.8551], ["O", "2i", 0.0345, 0.4901, 0.2694], ["O", "2i", 0.14, 0.9072, 0.3947], ["O", "2i", 0.1774, 0.8671, 0.9179], ["O", "2i", 0.279, 0.3011, 0.0353], ["O", "2i", 0.3433, 0.2652, 0.5063], ["O", "2i", 0.4321, 0.5939, 0.3374], ["O", "2i", 0.4496, 0.7181, 0.7389], ["O", "2i", 0.477, 0.0596, 0.7749]], "relaxed_in": "r²SCAN", "starting_structure": "a measured one from the Crystallography Open Database"}, "values": {"refractive_index_at_long_wavelengths": 1.56, "electronic_permittivity": 2.44, "refractive_index_at_589_nm": 1.58, "birefringence_at_long_wavelengths": 0.003, "birefringence_at_589_nm": 0.003, "abbe_number": 40, "onset_of_direct_absorption_at_1_per_μm_eV": 4.88, "onset_above_band_gap_eV": 0.36, "onset_of_direct_absorption_at_10_per_μm_eV": 5.7, "direct_absorption_at_589_nm_per_μm": 0, "efficiency_of_an_ideal_solar_cell_0.5_μm_thick_by_direct_absorption_percent": 0.0}, "ground_state": {"method": "r²SCAN", "program": "dft", "energy_above_hull_meV_per_atom": 0, "magnetic_order": "none"}, "notes_on_the_results": {"notes": ["Every transition is moved up by 0.98 eV, which makes the least direct gap 4.54 eV, as in HSE06. The band gap in HSE06 is 4.51 eV, and without phonons nothing is absorbed between the two.", "The transition across r²SCAN's least direct gap, at Γ, is weak: its Kane energy 2|p|²/m is 0.24 eV, as a mean over polarisations. That is summed over the 2 transitions within about 0.03 eV of the lowest. No transition at that point up to 3.0 eV higher has a mean Kane energy of 1 eV.", "Direct absorption that is under 1 per μm, but can still matter in a thick piece, begins at the least direct gap of 4.54 eV.", "Some polarisation reaches 1 per μm at 4.72 eV, and at 4.94 eV all of them do, a spread of 0.22 eV. The first polarisation lies at 10° from a and the last at 49° from a, 54° apart.", "Up to 12 eV, the mean ε₂, smoothed, has a peak of 2.0 at 10.1 eV.", "The onsets share the error of HSE06's gap. In our tests on crystals other than halides to which it gave 4 to 6 eV, HSE06 missed 14 measured band gaps by 0.4 eV on average, nearly always too narrow, and 28 edges of absorption by as much, either way."]}, "run_times": {"this_property": ["HSE06 single point with band energies (36 atoms, 18 k-points, bands at 8 k-points): 54 s on 16 vCPUs (AMD EPYC).", "r²SCAN single point with independent-particle optics, 2 runs (36 atoms, 40 k-points): 15 s (1 k-point for the optics, 60 empty bands) and 9.3 min (101 empty bands) on 16 vCPUs (AMD EPYC).", "Together these used 2.8 vCPU-hours."]}}